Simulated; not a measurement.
{"formula": "MgIn5Sn", "space_group": "P4/mmm", "property": "plasma frequency and Fermi velocity", "method": {"name": "r²SCAN", "program": "The DFT code and BoltzTraP2 26.3.1", "known_error": "In our tests on 28 metals, its plasma frequencies missed the measured ones by 13% in the median and were mostly too high, most of all in the magnets Fe and FeSn, at 1.7 and 2.6 times the measured."}, "notes": ["BoltzTraP2 interpolated the bands from 4840 irreducible k-points. The sums over the Fermi surface are at 300 K, without spin–orbit coupling. The plasma frequency is Drude's, unscreened. All electrons are taken to have one mean free path λ, which isn't calculated. Correlations that make electrons heavier are left out.", "The remaining notes are on the crystal's structure and ground state.", "r²SCAN puts grey tin, the reference for Sn, about 0.1 eV per atom too far below white tin, the metal (against the real difference in Mehl et al., arXiv:2010.07168). So a metal's formation energy can be about 0.1 eV too high for each Sn atom, as our fit to measured intermetallics also finds, with a wide scatter. That changes its energy above the hull only where elemental Sn is a competing phase."], "structure": {"cell": {"a": 4.495, "c": 9.184}, "sites": [["Mg", "1a", 0, 0, 0], ["In", "1c", 0.5, 0.5, 0], ["In", "4i", 0, 0.5, 0.2606], ["Sn", "1b", 0, 0, 0.5]], "relaxed_in": "r²SCAN", "starting_structure": "a calculated one from the Alexandria database"}, "values": {"plasma_frequency_eV": 7.31, "rms_fermi_velocity_1e5_m_per_s": 11.4, "resistivity_times_mean_free_path_1e-16_ohm_m2": 11.0, "lowest_plasma_frequency_eV": 7.24, "highest_plasma_frequency_eV": 7.44, "resistivity_times_mean_free_path_along_best_axis_1e-16_ohm_m2": 10.8, "resistivity_times_mean_free_path_along_worst_axis_1e-16_ohm_m2": 11.0}, "ground_state": {"method": "r²SCAN", "program": "dft", "energy_above_hull_meV_per_atom": 77, "magnetic_order": "none"}, "notes_on_the_results": {"notes": ["The plasma frequency is 7.24 eV in the ab plane and 7.44 along c, with a root mean square of 7.31. On their own k-mesh, these sums have 0.42 states per eV and atom at the Fermi level.", "The resistivity times λ is 11.0 × 10⁻¹⁶ Ω m² in the ab plane and 10.8 along c, with a harmonic mean of 11.0."]}, "run_times": {"this_property": ["r²SCAN single point with band energies, 2 runs (7 atoms, 216 k-points): 14 s (bands at 50 k-points) and 19 s (bands at 126 k-points) on 4 vCPUs (AMD EPYC).", "r²SCAN single point with band energies, 10 runs (7 atoms, 216 k-points): from 8 s (bands at 288 k-points) to 43 s (bands at 2,420 k-points) on 16 vCPUs (AMD EPYC), summing to 3.1 min.", "BoltzTraP2, band interpolation and Boltzmann transport, 5 runs (7 atoms, 8 bands): from 18 s (50 irreducible k-points) to 47 s (1,792 irreducible k-points) on 4 vCPUs (AMD EPYC), summing to 2.2 min.", "BoltzTraP2, band interpolation and Boltzmann transport (7 atoms, 8 bands, 4,840 irreducible k-points): 2.4 min on 32 vCPUs (AMD EPYC).", "Together these used 2.3 vCPU-hours."]}}